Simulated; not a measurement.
{"formula": "Na3SbS4", "space_group": "P-42_1c", "property": "relaxed structure and ground state", "method": {"name": "AM05", "program": "VASP 6.6.1", "in_general": "The crystal is relaxed with density functional theory in VASP, a plane-wave PAW code, using AM05, a GGA functional, with spin. DFT starts from a learned potential's guess (PET-MAD or PET-OMat) where that lies near the starting structure, and from the starting structure too where the guess goes far. A few collinear magnetic orders are tried wherever a moment survives, and the relaxation keeps the starting symmetry unless such an order lowers it. All this is at 0 K, for perfectly ordered crystals, without zero-point energy, spin–orbit coupling, a Hubbard U or long-range dispersion forces. VASP gives the energies, forces and stresses, and our own optimiser moves the atoms and the cell, with the stress corrected for the finite cutoff."}, "structure": {"cell": {"a": 7.181, "c": 7.323}, "sites": [["Na", "2a", 0, 0, 0], ["Na", "4d", 0, 0.5, 0.0729], ["Sb", "2b", 0, 0, 0.5], ["S", "8e", 0.1715, 0.2068, 0.3173]], "relaxed_in": "AM05", "starting_structure": "a measured one from the Crystallography Open Database", "before_relaxation": {"space_group": "P-42_1c", "cell": {"a": 7.165, "c": 7.29}, "sites": [["Na", "2a", 0, 0, 0], ["Na", "4d", 0, 0.5, 0.0601], ["Sb", "2b", 0, 0, 0.5], ["S", "8e", 0.1724, 0.2056, 0.3171]]}}, "values": {"volume_Å3_per_atom": 23.6, "density_g_per_cm3": 2.81, "band_gap_eV": 1.98, "least_direct_gap_eV": 1.98, "magnetic_order": "none"}, "measured": ["Measured at an unlisted temperature: a = 7.165 Å and c = 7.290 Å (Gamo et al., ACS Applied Energy Materials, 2021; COD 4518779). The relaxed volume is 0.9% larger. In the measured cell, the relaxed fractional coordinates put every atom within 0.10 Å of its measured place."], "notes_on_the_results": {"notes": ["Relaxed Na₃SbS₄: space group P-42_1c, 16 atoms in the primitive cell, 23.60 Å³ per atom, 2.81 g/cm³", "Neighbours: Na1 has 8 S (4 at 3.02 and 4 at 3.43 Å) [NaS₈ triangular dodecahedron]. Na2 has 6 S (2 at 2.90, 2 at 3.03 and 2 at 3.07 Å). Sb has 4 S at 2.35 Å [SbS₄ tetrahedron]. S has 1 Sb at 2.35 Å and 5 Na at 2.90 to 3.43 Å. The shortest Na–Na distance is 3.63 Å and Na–Sb 3.63 Å.", "Elemental S couldn't be calculated in AM05, so there is no formation energy.", "Magnetism: no moments survive from a start with parallel spins.", "Band gap (AM05): 1.98 eV, direct, at Γ."]}, "run_times": {"this_calculation": ["VASP, AM05 single point, 2 runs (16 atoms): 29 s (54 k-points) and 38 s (3×3×3 k-mesh, spin-polarised, light settings) on 32 vCPUs (AMD EPYC).", "The learned potential PET-OMat, finite-difference Hessian to precondition DFT's relaxation (16 atoms): 17 s on 4 vCPUs (Intel Xeon).", "VASP, AM05 relaxation (16 atoms, 3×3×3 k-mesh, 3 steps): 78 s on 32 vCPUs (AMD EPYC).", "VASP, AM05 single point with band energies (16 atoms, 36 k-points, bands at 27 k-points): 82 s on 32 vCPUs (AMD EPYC).", "Together these used 2.0 vCPU-hours."]}}